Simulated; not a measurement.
{"formula": "CuZn2AlTe4", "space_group": "I-42m", "property": "band gap under pressure", "method": {"name": "r²SCAN+rVV10, from cells of slightly less and more volume with the shape and atoms relaxed, at 0 K", "program": "dft", "known_error": "In our tests of r²SCAN on nine mostly stiff crystals without moments, the gap's dE/d ln V was on average 1.0 eV from the measured one and its dE/dP 7 meV per GPa, though a soft crystal's error per GPa can be many times that."}, "notes": ["The slopes leave out spin–orbit coupling, which can change them.", "The remaining notes are on the crystal's structure and ground state.", "r²SCAN+rVV10 puts Cu's and Ag's filled d levels too high, so such a compound's gap is typically 0.6 to 1.1 eV too narrow, and can close.", "With spin–orbit coupling a gap in r²SCAN+rVV10 is usually too narrow, so it needn't be nearer the real one than the gap without."], "values": {"gap_slope_with_pressure_meV_per_GPa": 98.6, "gap_slope_with_log_volume_eV": -5.46, "least_direct_gap_slope_with_log_volume_eV": -5.46, "hydrostatic_bulk_modulus_GPa": 55.4}, "structure": {"cell": {"a": 6.048, "c": 12.057}, "sites": [["Cu", "2a", 0, 0, 0], ["Zn", "4d", 0, 0.5, 0.25], ["Al", "2b", 0, 0, 0.5], ["Te", "8i", 0.2457, 0.2457, 0.1226]], "relaxed_in": "r²SCAN+rVV10", "starting_structure": "a calculated one from the Alexandria database"}, "ground_state": {"method": "r²SCAN+rVV10", "program": "dft", "energy_above_hull_meV_per_atom": 0, "band_gap_eV": 1.69, "band_gap_with_spin_orbit_eV": 1.51, "magnetic_order": "none"}, "notes_on_the_results": {"notes": ["With 2% less and more volume (steps of 0.02 in ln V), and the shape and atoms relaxed, the pressure changes by +1.16 and −1.06 GPa, which is a bulk modulus of 55.4 GPa. Each 1% of volume changes a by 0.34% and c by 0.32%.", "The r²SCAN+rVV10 gap changes by +110 meV when squeezed and by −109 meV when stretched, so dE/d ln V is −5.46 eV and dE/dP is 98.6 meV per GPa.", "The gap stays direct, so the least direct gap has nearly the same slope."]}, "run_times": {"this_property": ["r²SCAN+rVV10 relaxation in a fixed cell, 5 runs (8 atoms, 200 k-points): from 11 s (1 step) to 42 s (3 steps) on 16 vCPUs (AMD EPYC), summing to 2.0 min.", "r²SCAN+rVV10 single point with band energies, 3 runs (8 atoms, 75 k-points): from 14 s to 27 s (both of those: bands at 31 k-points) on 4 vCPUs, summing to 56 s.", "Together these used 35 vCPU-minutes."]}}